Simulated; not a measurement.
{"formula": "RhSbP", "space_group": "P2_1/c", "property": "point defect", "of": {"defect": "Ge on P's site"}, "method": {"name": "r²SCAN supercell at one k-point, searched from several starting structures in PBEsol, corrected for its size, and set against HSE06's band edges", "program": "VASP 6.6.1, with our DFT code for the band edges and the permittivity, and pydefect 0.10.1 for the correction", "known_error": "Twenty-four acceptors' levels were 0.26 eV from measured ones on average, and mostly too deep; formation energies were 0.5 eV off for Schottky and Frenkel pairs, nearly all in halides, and a like calculation of neutral oxygen vacancies was 0.8 eV off."}, "notes": ["Charges from +1 to −1 were calculated, in a supercell of 72 atoms whose images lie 11.5 Å apart. There, at one mean-value k-point, away from Γ, VASP relaxed eight defect structures with PBEsol, and then, with r²SCAN, the best at each charge that the defect held. A relaxation stops, often at its first step in the second functional, once it is predicted to gain under 4 meV more in the first or 8 meV in the second, and that gain is counted. One that runs out of steps may have up to 50 meV left. The size correction (after Kumagai and Oba) uses a static permittivity of 30 to 32 by axis.", "This method can miss carriers that trap themselves on low-spin Co in its oxides, so it may miss one on Rh here, and a shallow level may in truth be deep.", "Only the nearest neighbours are listed, so longer bonds may be left out."], "caution": "The crystal's structure or ground state is in some doubt; see the notes after the results.", "values": {"host_band_gap_eV": 0.73, "stable_charges": [0, -1], "transition_levels": [{"charges": "0/-1", "above_valence_band_eV": 0.01, "below_conduction_band_eV": 0.73, "kind": "shallow acceptor"}], "formation_energy_with_fermi_level_at_valence_band_top_eV": {"0": 0.73, "-1": 0.73}, "formation_energy_with_fermi_level_in_mid_gap_eV": 0.37, "growth_for_these_energies": {"favours_the_defect": "most", "chemical_potentials_from_elements_at_0_K_eV": {"Ge": -0.15, "P": -0.58}, "in_equilibrium_with": ["solid RhP₂ from the Materials Project", "solid RhSb₃ from the Materials Project", "solid Rh₂GeP from Alexandria"]}}, "structure": {"cell": {"a": 6.239, "b": 6.199, "c": 6.256, "beta": 113.52}, "sites": [["Rh", "4e", 0.2058, 0.0158, 0.2032], ["Sb", "4e", 0.3421, 0.6237, 0.1402], ["P", "4e", 0.1488, 0.1364, 0.8273]], "relaxed_in": "r²SCAN", "starting_structure": "a calculated one from the Alexandria database"}, "ground_state": {"method": "r²SCAN", "program": "our DFT code", "energy_above_hull_meV_per_atom": 0, "magnetic_order": "none"}, "notes_on_the_results": {"notes": ["Aligned by the mean electrostatic potential, HSE06's valence-band top lies 0.20 eV below r²SCAN's, and its conduction-band bottom 0.03 eV below r²SCAN's, whose gap is 0.56 eV with the supercell's settings. These values leave out spin–orbit coupling, which narrows the ground state's gap by 0.04 eV. Unless it is said below, a deep level stays put while those edges move, so its depth changes by that edge's shift.", "The level (0/−1) is shallow: no deeper state of its hole was found by a search that began in PBEsol, and a hydrogen-like model with a calculated band mass of 0.33 free-electron masses binds it by under 0.01 eV.", "At a charge of −1, it has 3 Rh at 2.43 to 2.46 Å and 1 Sb at 2.63 Å, where P had 3 Rh at 2.35 Å and 1 Sb at 2.56 Å.", "The remaining notes are on the crystal's structure and ground state.", "Without spin–orbit coupling, a narrow gap in r²SCAN of a compound of Sb, Te, Hg or Tl can be too wide as well as too narrow."]}, "run_times": {"this_property": ["Our DFT code, r²SCAN single point (12 atoms, 48 k-points): 12 s on 4 vCPUs (AMD EPYC).", "Our DFT code, HSE06 single point with band energies (12 atoms, 72 k-points, bands at 8 k-points): 3.5 min on 16 vCPUs (AMD EPYC).", "Our DFT code, r²SCAN single point with band energies (12 atoms, 96 k-points, bands at 4 k-points): 10 s on 4 vCPUs (AMD EPYC).", "Our DFT code, r²SCAN DFPT Γ-point phonons, permittivity and Born charges with their ground state (12 atoms, 180 k-points, 900-point k-mesh for the density and further k-points of its own for the field's response): 3.4 min on 16 vCPUs (AMD EPYC).", "pydefect, finite-size charge corrections, 7 runs: 2 s each on 4 vCPUs (AMD EPYC), summing to 14 s.", "Its runs, timed or not, include those on the perfect crystal, and any on an element, but not those behind its hull of competing phases."]}}